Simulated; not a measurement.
{"formula": "Sr3Co4Sn4", "space_group": "I-43m", "property": "magnetocrystalline anisotropy and orbital moments", "method": {"name": "r²SCAN with spin–orbit coupling, in the projected form, by second variation, summed by tetrahedra, without the spins' canting", "program": "dft", "known_error": "On 20 ferromagnetic metals in our tests, given their measured structures and orders, it had the measured easy direction for 16 and the anisotropy constant within a factor of two for 10, but another order can reverse its sign. r²SCAN has no unique form for spins that can tilt. On 60 random magnets with small cells, in the DFT code but with smearing, older PAW data and coarser k-meshes, the spin–orbit part in its multicollinear form, which we trust less, differed from the projected form's by a median of 21%, and had the other sign for 6."}, "notes": ["In the calculated order, spins are opposed in half of the Co–Co pairs at 2.57 Å. The real crystal's pattern can be another.", "The anisotropy is for 0 K, and includes the dipolar energy. We haven't tested the orbital moments against measurements.", "The remaining notes are on the crystal's structure and ground state.", "r²SCAN puts the magnetic metals Cr, Fe and Co too low in energy beside many of their compounds, so one that has been made can seem unstable, most of all where that element is among its competing phases.", "A non-collinear magnetic order, of which none was calculated, may be lower.", "r²SCAN can give a metal moments that are too large, or that the real one lacks, and can choose the wrong order."], "caution": "The crystal's structure or ground state is in some doubt; see the notes after the results.", "structure": {"cell": {"a": 7.987}, "sites": [["Sr", "6b", 0, 0.5, 0.5], ["Co", "8c", 0.1138, 0.1138, 0.1138], ["Sn", "8c", 0.3016, 0.3016, 0.3016]], "relaxed_in": "r²SCAN", "starting_structure": "a calculated one from the Alexandria database"}, "values": {"anisotropy_constant_MJ_per_m3": -0.2, "anisotropy_energy_meV_per_magnetic_atom": -0.08, "easy_plane_at_right_angles_to": "[111]", "direction_is_clear_of_the_k_point_error": true, "spin_magnetisation_T": 0.15, "orbital_moments_μB": {"spins along [111]": {"Co": 0.095, "Sn": -0.002}, "spins along [1 −1 0]": {"Co": 0.092, "Sn": 0.002}}}, "ground_state": {"method": "r²SCAN", "program": "dft", "energy_above_hull_meV_per_atom": 210, "magnetic_order": "ferrimagnetic", "kind_of_order_is_decided_in_this_method": false}, "notes_on_the_results": {"notes": ["Spin–orbit coupling is added to the collinear state by second variation. In r²SCAN the spin moments within atomic spheres are Co 1.70 and −1.67 μB.", "The spins lie in the plane at right angles to [111]. Along [111] they cost 0.080 meV per magnetic atom more, so K = −0.200 MJ/m³, to within about 0.026 from the k-points and how they are summed. The order has less symmetry than the crystal, and these directions are for one of its domains.", "In meV per magnetic atom, the energy along [1 −1 0] less that along [111] is made of −0.045 from spin–orbit coupling in second variation with smearing, −0.015 from removing the smearing and −0.020 from the dipolar fields between the atoms (without a sample's shape). Half the change in each element's spin–orbit energy is Sr −0.005, Co +0.009, Sn −0.044. That splits what two elements cause together equally between them, and would add up to the first part if second order were exact.", "Orbital moments are means over a site's atoms, projected on orthogonalised (Löwdin) atomic orbitals, in second variation, and positive where parallel to the atom's spin.", "The anisotropy field 2|K|/M would be 3.39 T, but no field, magnetic hardness or energy product is given as a value where μ₀M is under 0.2 T.", "The dipolar part is summed over the spin density of the run without spin–orbit coupling. It leaves out each atom's field on itself, taking an atom to be all the points that lie nearest to it. With touching spheres as the atoms, it would be −0.019 meV per magnetic atom, in place of −0.020.", "In its projected form, r²SCAN sees the spin density only along the direction that is being tested, so a tilt of the spins away from that direction has no exchange field. Symmetry lets the spins cant when they lie along some of these directions. The projected form leaves out the energy of that canting, which can exceed the whole anisotropy, and reverse its sign.", "The finest k-mesh has 4,725 points. The directions' energies are summed on it by tetrahedra, which have no smearing but converge more slowly with the k-mesh. The density, the spin and orbital moments and the elements' shares have a Gaussian smearing of 0.1 eV. The PAW data and the cutoff, of 561 eV, are the defaults of the DFT code.", "The remaining notes are on the crystal's structure and ground state.", "The magnetic order is undecided, since the lowest states are too close to rank with confidence.", "In its magnetic order, a distortion strains the crystal by up to 1.9% and shifts atoms by up to 0.09 Å, which is averaged out in the structure that is given."]}, "run_times": {"this_property": ["r²SCAN single point (11 atoms, 175 k-points, spin-polarised): 68 s on 4 vCPUs (Intel Xeon).", "NumPy and SciPy, dipolar sum over the spin density: 6 s on 4 vCPUs (Intel Xeon).", "r²SCAN single point with force-theorem magnetic anisotropy, continued from the converged state, 2 runs (11 atoms, 175 k-points, spin-polarised): 5.3 min (1,400-point k-mesh for the non-self-consistent bands) and 13 min (4,725-point k-mesh for the non-self-consistent bands) on 4 vCPUs (Intel Xeon).", "Together these used 78 vCPU-minutes."]}}